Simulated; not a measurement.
{"formula": "SnS", "space_group": "P6_3mc", "property": "one free layer's structure and bands, and the energy to peel it off the crystal", "method": {"name": "r²SCAN+rVV10", "program": "dft", "known_error": "In our tests its exfoliation energies lay within the wide scatter of measurements for three crystals and 35% under the one measurement for a fourth, the gaps of 11 monolayers were on average a fifth narrower than tunnelling spectra give on a substrate (which itself narrows them), and the ionisation energies of three dichalcogenides were within 0.15 eV of the usual values on a substrate, so that with the narrow gaps their affinities came out 0.4 to 0.6 eV too large, while wide-gap BN's ionisation energy was 1.5 eV too small."}, "notes": ["Energies are for each Å² that the layer has in the crystal.", "A layer's two faces differ, and the crystal's layers all point one way, so the free layer's energy includes that of the field across it, which the crystal lacks.", "The layer is polar, so its ionisation energies and affinities are for its lower face and then its upper one, by the heights in its structure.", "The layer's values leave out spin–orbit coupling.", "The layer was relaxed with about 14 Å of vacuum between its images, keeping its symmetry, and wasn't tested for distortions or unstable vibrations. Its cell is converged to about 0.3% by its stress, with any steps made between relaxations in fixed cells.", "The space group and the ground state are the bulk crystal's, as are the sizes of the errors in the later notes, though their warnings about the method hold for the layer too."], "caution": "Some of these results are doubtful; see the notes after them.", "values": {"exfoliation_energy_meV_per_Å2": 19.3, "exfoliation_energy_meV_per_atom": 120, "layer_band_gap_eV": 2.64, "layer_gap_is_direct": false, "layer_least_direct_gap_eV": 2.95, "layer_valence_top_at": "a point 0.5 of the way from Γ to K", "layer_conduction_bottom_at": "M", "layer_ionisation_energy_eV": [5.9, 6.9], "layer_electron_affinity_eV": [3.26, 4.26], "layer_step_in_vacuum_level_eV": 1.0, "layer_magnetic_order": "none", "layer_thickness_between_outermost_nuclei_Å": 1.45, "layer_strain_when_freed_percent": -2.7, "layer_spacing_in_the_crystal_Å": 4.35, "shortest_contact_between_layers_Å": 3.63}, "structure": {"free_layer": {"layer_group_in_its_standard_setting": "p3m1", "cell": {"a": 3.696, "b": 3.696, "gamma": 120.0}, "columns": ["element", "x", "y", "height_Å"], "atoms": [["Sn", 0.3333, 0.6667, -0.727], ["S", 0.0, 0.0, 0.727]], "relaxed_in": "r²SCAN+rVV10"}, "bulk_crystal": {"cell": {"a": 3.797, "c": 8.699}, "sites": [["Sn", "2a", 0, 0, 0], ["S", "2b", "1/3", "2/3", 0.1675]], "relaxed_in": "r²SCAN+rVV10", "starting_structure": "a calculated one from the Alexandria database"}}, "ground_state": {"method": "r²SCAN+rVV10", "program": "dft", "energy_above_hull_meV_per_atom": 108, "magnetic_order": "none"}, "notes_on_the_results": {"notes": ["Where the edges lie is less sure than the gap, since other valleys may come close.", "The layer's gap in HSE06 isn't given, since that is set up only for a layer with a gap of its own whose two faces' vacuum levels differ by under 0.5 eV.", "In the DFT code's r²SCAN+rVV10, with no dipole correction, the layer's gap is 2.63 eV with spin–orbit coupling and 2.64 eV without. Without the dipole correction, the field of the layer's images can move both these results, so neither can be set against the 2.64 eV that it has with that correction.", "The gap with spin–orbit coupling isn't given as a value, since its run lacks a dipole correction.", "The shortest contact between the crystal's layers is Sn–S, which may be partly a chemical bond, unlike those in the van der Waals crystals of our tests.", "The remaining notes are on the crystal's structure and ground state.", "The crystal lies 108 meV per atom above another structure of this formula, a measured one (COD 8104281) in space group Pnma.", "The ground state's bands, in r²SCAN+rVV10, touch or overlap only slightly, and that functional can close a real gap."]}, "run_times": {"this_property": ["r²SCAN+rVV10 single point, 6 runs: from 5 s (2 atoms, 36 k-points, cell with vacuum) to 29 s (4 atoms, 1,800 k-points) on 4 vCPUs, summing to 94 s.", "r²SCAN+rVV10 single point (4 atoms, 1,800 k-points): 15 s on 16 vCPUs (AMD EPYC).", "r²SCAN+rVV10 relaxation in a fixed cell, 4 runs (2 atoms, 225 k-points, cell with vacuum, 5 steps): 9 to 28 s each on 4 vCPUs, summing to 61 s.", "r²SCAN+rVV10 single point with band energies, 6 runs (2 atoms, 36 k-points, cell with vacuum): from 6 s (bands at 29 k-points) to 20 s (bands at 39 k-points) on 4 vCPUs, summing to 67 s.", "r²SCAN+rVV10+SOC single point with band energies (2 atoms, 36 k-points, bands at 11 k-points, cell with vacuum): 9 s on 4 vCPUs (AMD EPYC).", "Together these used 19 vCPU-minutes."]}}